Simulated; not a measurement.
{"formula": "BeZnSn2As4", "space_group": "I-4", "property": "point defect", "of": {"defect": "Al on Zn's site"}, "method": {"name": "r²SCAN supercell at one k-point, searched from several starting structures in PBEsol, corrected for its size, and set against HSE06's band edges", "program": "VASP 6.6.1, with our DFT code for the band edges and the permittivity, and pydefect 0.10.1 for the correction", "known_error": "Twenty donors' levels were 0.15 eV from measured ones on average, but the seven deeper than 0.1 eV were 0.4 off and the worst 1.4; formation energies were 0.5 eV off for Schottky and Frenkel pairs, nearly all in halides, and a like calculation of neutral oxygen vacancies was 0.8 eV off."}, "notes": ["Charges from +1 to −1 were calculated, in a supercell of 48 atoms whose images lie 10.7 Å apart. There, at one mean-value k-point, away from Γ, VASP relaxed nine defect structures with PBEsol, and then, with r²SCAN, the best at each charge that the defect held. A relaxation stops, often at its first step in the second functional, once it is predicted to gain under 4 meV more in the first or 8 meV in the second, and that gain is counted. One that runs out of steps may have up to 50 meV left. The size correction (after Kumagai and Oba) uses a static permittivity of 14.3 to 14.4 by axis.", "Only the nearest neighbours are listed, so longer bonds may be left out.", "The remaining notes are on the crystal's structure and ground state.", "With spin–orbit coupling a gap in r²SCAN is usually too narrow, so it needn't be nearer the real one than the gap without."], "caution": "Some of these results are doubtful; see the notes after them.", "values": {"host_band_gap_eV": 1.15, "stable_charges": [1, 0], "transition_levels": [{"charges": "+1/0", "above_valence_band_eV": 1.14, "below_conduction_band_eV": 0.01, "kind": "shallow donor"}], "formation_energy_with_fermi_level_at_valence_band_top_eV": {"+1": -0.37, "0": 0.78}, "formation_energy_with_fermi_level_in_mid_gap_eV": 0.21, "growth_for_these_energies": {"favours_the_defect": "most", "chemical_potentials_from_elements_at_0_K_eV": {"Al": -1.1, "Zn": -0.74}, "in_equilibrium_with": ["the phases into which the crystal would decompose, in its place", "solid ZnSnAs₂ from the Materials Project", "solid AlAs from the Materials Project", "solid SnAs (structure by analogy)"]}}, "structure": {"cell": {"a": 5.73, "c": 11.554}, "sites": [["Be", "2a", 0, 0, 0], ["Zn", "2c", 0, 0.5, 0.25], ["Sn", "2b", 0, 0, 0.5], ["Sn", "2d", 0, 0.5, 0.75], ["As", "8g", 0.2119, 0.2362, 0.1197]], "relaxed_in": "r²SCAN", "starting_structure": "a calculated one from the Open Quantum Materials Database"}, "ground_state": {"method": "r²SCAN", "program": "our DFT code", "energy_above_hull_meV_per_atom": 5, "magnetic_order": "none"}, "notes_on_the_results": {"notes": ["Aligned by the mean electrostatic potential, HSE06's valence-band top lies 0.19 eV below r²SCAN's, and its conduction-band bottom 0.17 eV above r²SCAN's, whose gap is 0.79 eV with the supercell's settings. These values leave out spin–orbit coupling, which narrows the ground state's gap by 0.11 eV. Unless it is said below, a deep level stays put while those edges move, so its depth changes by that edge's shift.", "The level (+1/0) is shallow: no deeper state of its electron was found by a search that began in PBEsol, and a hydrogen-like model with a calculated band mass of 0.096 free-electron masses binds it by under 0.01 eV.", "At a charge of +1, it has 4 As at 2.48 Å, where Zn had 4 As at 2.45 Å.", "These energies put the crystal 5 meV per atom above its competing phases of other formulas, which is within the functional's error, so it is taken as level with them, which narrows the chemical potentials' range or fixes them.", "At a charge of −1 the extra electrons spread widely from each of the search's usual starting structures that settled in PBEsol, whose conduction band lies too low. So three distorted starting structures were relaxed again at a k-point where that band lies 0.29 eV higher. None gave a settled structure with those electrons localised in the gap. A DX centre isn't ruled out.", "With the Fermi level less than 0.37 eV above the valence-band top its energy is below zero, so it would form until it had pushed the Fermi level back.", "The remaining notes are on the crystal's structure and ground state.", "At its size, the gap in r²SCAN is typically 20 to 40% too narrow, by our tests, and can be under half the real one."]}, "run_times": {"this_property": ["Our DFT code, r²SCAN single point (8 atoms, 4×4×4 k-mesh): 10 s on 4 vCPUs (Intel Xeon Platinum 8488C).", "Our DFT code, HSE06 single point with band energies (8 atoms, 75 k-points, bands at 2 k-points): 56 s on 16 vCPUs (AMD EPYC).", "Our DFT code, r²SCAN single point with band energies (8 atoms, 5×5×5 k-mesh, bands at 4 k-points): 11 s on 4 vCPUs (Intel Xeon Platinum 8488C).", "Our DFT code, r²SCAN DFPT Γ-point phonons, permittivity and Born charges with their ground state (8 atoms, 200 k-points, further k-points of its own for the field's response): 5.3 min on 4 vCPUs (Intel Xeon 6975P-C).", "pydefect, finite-size charge corrections, 8 runs: 2 s each on 4 vCPUs, summing to 16 s.", "Its runs, timed or not, include those on the perfect crystal, and any on an element, but not those behind its hull of competing phases."]}}